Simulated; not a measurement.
{"formula": "CuO", "space_group": "P4_2/mmc", "property": "relaxed structure and ground state", "method": {"name": "r²SCAN+D3", "program": "dft", "in_general": "The crystal is relaxed with density functional theory in a plane-wave PAW code, using r²SCAN+D3, with spin. That is r²SCAN, a meta-GGA functional, with the D3(BJ) correction for dispersion forces. DFT starts from a learned potential's guess (PET-MAD or PET-OMat) where that lies near the starting structure, and from the starting structure too where the guess goes far. A few collinear magnetic orders are tried wherever a moment survives, and the relaxation keeps the starting symmetry unless such an order lowers it. All this is at 0 K, for perfectly ordered crystals, without zero-point energy, spin–orbit coupling or a Hubbard U. D3 adds an attraction between pairs of atoms, whose strength goes by their elements and their numbers of neighbours. It is used with Becke–Johnson damping and without its three-body term. D4 has one, but its pair terms differ too, since they depend on charges and have other fitted numbers. In the binding between layers, chains or molecules, that difference outweighed the triples in about half of 38 crystals that we compared. For some elements the pairs' strength can change abruptly with the number of neighbours, which put steps of up to 75 meV per atom in the energies of their measured crystals as we scaled the cells. Such steps turned up with Cr, Mn, Fe, Co, Ni, Ge, Mo, Tc, Ru, Pd, In, Sn, W, Re, Tl and Pb, though seldom with some of them."}, "values": {"volume_Å3_per_atom": 10.63, "density_g_per_cm3": 6.21, "formation_energy_eV_per_atom": -0.744, "band_gap_eV": 0.39, "least_direct_gap_eV": 0.82, "magnetic_order": "antiferromagnetic", "net_spin_moment_μB_per_formula_unit": 0.0, "largest_atomic_spin_moment_μB": 0.58}, "structure": {"cell": {"a": 2.878, "c": 5.134}, "sites": [["Cu", "2c", 0, 0.5, 0], ["O", "2e", 0, 0, 0.25]], "relaxed_in": "r²SCAN+D3", "starting_structure": "a measured one from the Crystallography Open Database", "before_relaxation": {"space_group": "C2/c", "cell": {"a": 4.684, "b": 3.423, "c": 5.129, "beta": 99.54}, "sites": [["Cu", "4c", 0.25, 0.25, 0], ["O", "4e", 0, 0.0816, 0.25]]}}, "measured": ["The calculation began from the structure of COD 7212242 (Volanti et al., CrystEngComm, 2010, doi:10.1039/b922978g)."], "notes_on_the_results": {"notes": ["Relaxed CuO: space group P4_2/mmc, 4 atoms in the primitive cell, 10.63 Å³ per atom, 6.21 g/cm³", "The crystal began in space group C2/c with 4 atoms in the primitive cell, and ended within 0.03 Å of this higher symmetry.", "Neighbours: Cu has 4 O at 1.93 Å and 4 Cu at 2.88 Å [CuO₄ square, angles 83 to 97°]. O has 4 Cu at 1.93 Å.", "DFT ends in this structure both from the starting structure and from a learned potential's guess.", "Formation energy: −0.744 eV per atom, from fcc Cu (space group Fm-3m) and O₂ molecules.", "Magnetism: antiferromagnetic, with no net moment. Spins are opposed in all of the Cu–Cu pairs at 2.88 Å and in half at 3.28 Å. The spins form (111) layers 0.9 Å apart, two up and two down. The moments within atomic spheres, whose radii are about 0.4 of each atom's shortest bond and so grow with it, are Cu ±0.58 μB.", "This is the lowest state found from 15 collinear starts. On the structure relaxed from parallel spins, rougher runs with fewer k-points give the states these energies in meV per Cu, by the share of pairs that are opposed: this order (all of other Cu–Cu at 2.87 Å, all of bridged Cu–Cu at 2.87 Å, half of Cu–Cu at 3.28 Å and all at 5.15 Å), −38; none of other Cu–Cu at 2.87 Å, all of bridged Cu–Cu at 2.87 Å, half of Cu–Cu at 3.28 Å and all at 5.15 Å, −36; none of other Cu–Cu at 2.87 Å, none of bridged Cu–Cu at 2.87 Å, half of Cu–Cu at 3.28 Å and all at 5.15 Å, −31; parallel, 0. With each relaxed and with the full k-points, this state lies 39 meV per Cu below parallel spins. The list leaves out further states, from −29 up. In the list, the state at 0 is a metal.", "Band gap (r²SCAN+D3): 0.39 eV, indirect. The least direct gap is 0.82 eV. That is in the zone of the magnetic cell, which is twice as large as the crystal's primitive cell and folds its bands."]}, "run_times": {"this_calculation": ["r²SCAN+D3 single point, 20 runs: from 4 s (4 atoms, 392 k-points, light settings) to 12 s (8 atoms, 216 k-points, spin-polarised, light settings) on 4 vCPUs, summing to 2.8 min.", "r²SCAN+D3 relaxation, 8 runs: from 4 s (8 atoms, 240 k-points, spin-polarised, 2 steps) to 14 s (4 atoms, 980 k-points, 9 steps) on 16 vCPUs (AMD EPYC), summing to 85 s.", "r²SCAN+D3 relaxation, 2 runs (4 atoms, 384 k-points, spin-polarised): 11 s (2 steps) and 19 s (8 steps) on 4 vCPUs (AMD EPYC).", "r²SCAN+D3 single point with band energies, 2 runs (8 atoms, 512 k-points, spin-polarised): 7 s (bands at 34 k-points) and 14 s (bands at 351 k-points) on 16 vCPUs (AMD EPYC).", "s-dftd3, D3 dispersion energies at several volumes (4 atoms): 1 s on 4 vCPUs (Intel Xeon).", "Together these used 42 vCPU-minutes."]}}